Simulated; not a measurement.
{"fragment": "Ti(N(CH3)2)2(NH)Cl2", "formula": "TiC4H13N3Cl2", "face": "TiN(100)", "about": "Part of a network of reactions for the thermal atomic layer deposition of TiN on itself. The slab was cut from the crystal at rev-vdW-DF2's lattice (a = 4.230 Å), and is 6.4 Å thick, with its lowest 50% of atoms held and N and Ti outermost. In rev-vdW-DF2 it had the lowest surface energy of 6 endings with the film's own formula, of 6 low-index faces that aren't polar, each in its smallest cell. In rev-vdW-DF2's tests of this slab with Cl, CO and an adatom, a finer k-mesh than the energies' moved an energy of adsorption by up to 0.03 eV (1.4%), a wider cell (where the site was the same) by 0.010 eV (0.5%), and more held layers by 0.12 eV (6.2%), where the percentages are of those energies' mean size. Its low work function can bring the program's warning of density in the vacuum, but 7.5 Å more vacuum moved the energies of NH₃, NH₂ and Br by under 0.001 eV (0.1% of their binding). Vibrations are taken on a rigid slab, so by the reduced mass the stretch of a bond to one of its N, other than H's, can be a quarter or more too low.", "method": "Plane-wave PAW DFT. rev-vdW-DF2 made the structures and vibrations, from starts that learned potentials proposed, and r²SCAN+rVV10, optB88-vdW and RPBE are single points on those structures. optB88-vdW is close kin to rev-vdW-DF2, so their agreement shows little, and RPBE has no dispersion, so it binds large fragments too weakly. A star marks what is adsorbed. Each fragment is alone in its cell on a clean face, where a film that grows is crowded and rough. Energies are electronic, with no zero-point energy unless they say so. The slab is Ti60N60, with its lowest 60 atoms held, in a cell of 1.34 nm² by 25 Å, with a dipole correction. Its k-mesh is 2×2 shifted for structures and 2×2 shifted for energies, which are extrapolated from a Gaussian smearing of 0.2 eV. Each energy had a search for lower electronic states. rev-vdW-DF2's also tested for a magnet, and the other methods have spin only where it found one. Free molecules and solids were relaxed in rev-vdW-DF2 too, in cells and meshes of their own, and each method has one cutoff for them and the slab. Atoms count as bonded within 1.22 times the sum of their covalent radii plus 0.1 Å, and hollows of different stacking aren't told apart. Wavenumbers are with the slab held still, so by the reduced mass the stretch of a bond to one of its atoms is too low, by up to about half where that atom is much the lighter.", "search": "The learned potential PET-MAD relaxed 112 starts, which were made by docking it at random sites. It then tried 96 changes to the lowest. Another learned potential relaxed 144 more starts. DFT relaxed 2 of the proposed structures.", "known_errors": ["Against 9 binding energies of H, O and small molecules on Ru, Rh and Ir, derived from measurements, the mean absolute error was 0.33 eV (29% of the mean size) in rev-vdW-DF2, 0.49 (43%) in r²SCAN+rVV10, 0.33 (29%) in optB88-vdW and 0.29 (25%) in RPBE. In rev-vdW-DF2, all of them were too strong. RPBE's error is mostly that of NH₃ and two alkanes, which it binds too weakly or not at all. In rev-vdW-DF2, 7 differences between them of over 0.2 eV (0.61 on average) were 25% off, and 100% had the right sign. So rev-vdW-DF2 missed our pass mark (0.2 eV and 25%, with differences under 50% off and 85% right in sign). Trends between faces are barely tested. No measured case had a halogen, a precursor or a large ligand, or was on Mo or a compound.", "In all 26 whole reactions that were checked against tabulated enthalpies (of metal halides, carbonyls and RuO₄), all four methods put the way from the gaseous precursor to the film too far uphill, by a mean 1.6 to 1.9 eV a molecule (47% to 57% of the mean size). Their spread doesn't show this error, and how it's shared among the steps is unknown.", "A random 75 early fragments were searched again, about three times as hard and from another seed. In rev-vdW-DF2 that found a state over 0.1 eV lower (3% of a mean formation energy) in 6 of them, by at most 0.8 eV. The larger ones among them had had about 50 to 65 starts on PET-MAD, where later ones have 112."], "first_starts_that_became_something_else_on_PET-MAD": {"Ti(N(CH3)2)2(NH)Cl* + Cl*": 21, "Ti(N(CH3)2)(NH)Cl2* + N(CH3)2*": 2}, "formation_energy_eV": {"reaction": "Ti(solid) + 4 CH4(g) + 3 NH3(g) + 2 HCl(g) → Ti(N(CH3)2)2(NH)Cl2* + 7 H2(g)", "rev-vdW-DF2": -3.7, "r²SCAN+rVV10": -4.17, "optB88-vdW": -4.38, "RPBE": 0.29, "range": "4.67 eV, 149% of their mean size (0.68 eV without RPBE)", "signs": "differ, but only by RPBE's"}, "in_rev-vdW-DF2": {"bonded": "Ti to 1 N and 4 Ti; N to 1 Ti (×3); Cl to 1 Ti", "bonds_to_the_slab_Å": {"Ti1–N(s)": [2.12], "Ti1–Ti(s)": [2.92, 3.1, 3.1, 3.24], "N6–Ti(s)": [2.16], "N15–Ti(s)": [2.16], "Cl20–Ti(s)": [2.45], "N22–Ti(s)": [1.95]}, "own_bonds_Å": {"Ti1–N6": 2.22, "C2–N6": 1.47, "N6–C7": 1.47, "Ti1–N15": 2.22, "C11–N15": 1.47, "N15–C16": 1.47, "Ti1–Cl20": 2.58, "Ti1–Cl21": 2.32, "Ti1–N22": 1.88}, "bader_charge_e": -1.36, "bader_charges_e": {"Ti1": 1.94, "C2": 0.3, "N6": -1.14, "C7": 0.3, "C11": 0.3, "N15": -1.14, "C16": 0.3, "Cl20": -0.68, "Cl21": -0.63, "N22": -1.24}, "work_function_eV": {"clean": 3.18, "with_it": 4.46}, "d_band_centre_of_the_bonded_atoms_when_clean_eV": 0.79, "largest_move_of_a_slab_atom_Å": 0.26, "wavenumbers_cm-1": "76 80 87 110 124 159 166 168 177 188 189 210 213 241 252 267 276 279 294 301 302 315 321 348 428 440 498 501 515 521 628 642 905 910 1008 1009 1057 1058 1087 1090 1102 1102 1192 1193 1359 1359 1386 1387 1417 1418 1431 1431 1435 1437 1446 1447 2778 2779 2809 2810 2920 2921 2923 2924 3041 3041 3054 3054 3403", "poses_and_their_eV_above_it_on_the_structures_mesh": [["Ti to 1 N and 4 Ti; N to 1 Ti (×3); Cl to 1 Ti", 0.0], ["Ti to 1 N and 4 Ti; N to 1 Ti (×2); Cl to 1 Ti (×2)", 0.42]], "structure_Å": "Ti1 0.00 0.00 2.24; C2 -3.00 0.55 2.76; H3 -3.94 1.10 2.52; H4 -2.92 0.51 3.87; H5 -3.06 -0.47 2.39; N6 -1.83 1.25 2.19; C7 -1.83 2.58 2.80; H8 -2.80 3.10 2.60; H9 -1.73 2.51 3.90; H10 -1.00 3.19 2.43; C11 1.89 -2.38 2.76; H12 2.82 -2.95 2.52; H13 1.02 -2.93 2.39; H14 1.82 -2.33 3.87; N15 1.96 -1.03 2.19; C16 3.14 -0.40 2.80; H17 4.05 -1.01 2.60; H18 3.29 0.62 2.43; H19 3.02 -0.35 3.90; Cl20 1.33 2.21 2.43; Cl21 -0.05 -0.09 4.56; N22 -0.96 -1.60 2.05; H23 -1.32 -2.19 2.81; Ti(s) -1.77 1.26 0.03; Ti(s) 1.20 2.00 -0.01; Ti(s) -1.02 -1.71 0.10; Ti(s) 1.94 -0.97 0.03; N(s) 0.09 0.14 0.13"}, "run_times": ["a search for a fragment's poses with the learned potential PET-MAD (143 atoms): 1,881 s on 16 vCPUs (Intel Xeon).", "relaxations with a learned potential, and not DFT (143 atoms): 29 s on one shared H100.", "rev-vdW-DF2 relaxation of a slab, 3 runs (120 to 143 atoms): 53 to 346 s each on 16 vCPUs (AMD EPYC, Intel Xeon).", "rev-vdW-DF2 single point on a slab, with a search for lower electronic states, 3 runs (120 to 143 atoms): 85 to 949 s each on 16 vCPUs (AMD EPYC, Intel Xeon).", "r²SCAN+rVV10 single point on a slab, with a search for lower electronic states, 2 runs (120 to 143 atoms): 297 to 332 s each on 16 vCPUs (AMD EPYC, Intel Xeon).", "optB88-vdW single point on a slab, with a search for lower electronic states, 2 runs (120 to 143 atoms): 63 to 78 s each on 16 vCPUs (AMD EPYC).", "RPBE single point on a slab, with a search for lower electronic states, 2 runs (120 to 143 atoms): 45 to 54 s each on 16 vCPUs (Intel Xeon).", "rev-vdW-DF2 force constants of an adsorbate by finite differences in the DFT code, 4 runs (143 atoms): 1,160 to 4,573 s each on 16 vCPUs (AMD EPYC, Intel Xeon)."]}